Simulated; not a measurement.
{"formula": "Li4ErY3Se8", "space_group": "R-3m", "property": "relaxed structure and formation energy", "method": {"name": "r²SCAN", "program": "our DFT code", "known_error": "On compounds of trivalent lanthanides with 4f in the core in our tests, it missed measured volumes by 1.5% and five formation enthalpies by 0.1 eV per atom on average. Its competing phases and elements may have used any of our builds. Put on one zero, their energies agreed within 0.13 meV per atom in nine of ten, but about one magnetic run in fifty ended in another state."}, "notes": ["A learned potential took the relaxation's first steps, and DFT finished it. No distortion of lower symmetry was looked for, except any that an order of spins or orbitals brings, so the crystal may be unstable against one.", "The hull is built from a list of measured and predicted phases of these elements, in the same method. Most of those were relaxed by a learned potential and then loosely by DFT, which in a few left the potential's cell as it was.", "A label such as Li1 counts that element's sites, in the structure's order.", "The formation energy is relative to bcc Li, hcp Er (taken without spin, though weak 5d moments would lower that metal by about 20 meV per atom in r²SCAN with 4f frozen), hcp Y (ferromagnetic in r²SCAN, unlike the real metal; the moments lower that metal by about 40 meV per Y atom) and trigonal Se.", "Our list of phases has no other structure of this formula, so none was compared.", "Er is calculated as trivalent, with its 4f electrons held in the core, so their moment and levels are left out. Its PAW file is pslibrary's, regenerated with an added f projector that was set by agreement with VASP.", "Holding 4f in the core leaves false steps in formation energy from one lanthanide to the next. The energy above the hull mostly cancels these steps. A frozen 4f shell overstates the lanthanides' contraction. In our r²SCAN tests against measured cells, insulators' volumes were typically 2% too large with Pr or Nd and 1 to 2% too small with Dy to Tm, against 0.5% too large with Y, La or Lu.", "The gap in r²SCAN is typically 20 to 30% too narrow, by our tests."], "caution": "Some of these results are doubtful; see the notes after them.", "values": {"formation_energy_eV_per_atom": -1.961, "energy_above_hull_meV_per_atom": 0, "band_gap_eV": 1.99, "density_g_per_cm3": 4.92, "volume_Å3_per_atom": 23.06, "magnetic_order_without_4f_moments": "none", "dimensions_of_bonding": 3, "is_polar": false, "nearest_neighbours_Å": {"Er–Se": 2.84, "Li–Se": 2.84, "Y–Se": 2.85}, "neighbours": {"Li1": "6 Se at 2.86 Å [LiSe₆ octahedron]", "Li2": "6 Se at 2.84 Å [LiSe₆ octahedron]", "Er": "6 Se at 2.84 Å [ErSe₆ octahedron]", "Y": "6 Se (2 at 2.85 and 4 at 2.86 Å) [YSe₆ octahedron]", "Se1": "3 Li at 2.84 Å and 3 Y at 2.85 Å", "Se2": "1 Er at 2.84 Å, 3 Li (2 at 2.84 and 1 at 2.86 Å) and 2 Y at 2.86 Å"}, "shortest_distances_of_other_pairs_Å": {"Li–Er": 4.0, "Li–Y": 4.0}, "lowest_mixture_of_other_formulas": [{"formula": "LiYSe2", "space_group": "R-3m", "share_of_atoms": 0.75, "formation_energy_eV_per_atom": -1.961, "structure_is_from": "the Materials Project"}, {"formula": "LiErSe2", "space_group": "R-3m", "share_of_atoms": 0.25, "formation_energy_eV_per_atom": -1.961, "structure_is_from": "the Materials Project"}], "energy_above_that_mixture_meV_per_atom": 0}, "structure": {"cell": {"a": 8.104, "c": 19.466}, "sites": [["Li", "3a", 0, 0, 0], ["Li", "9e", 0.5, 0, 0], ["Er", "3b", 0, 0, 0.5], ["Y", "9d", 0.5, 0, 0.5], ["Se", "6c", 0, 0, 0.2507], ["Se", "18h", 0.1654, 0.8346, 0.5836]], "relaxed_in": "r²SCAN", "before_relaxation": {"source": "a calculated one from the Alexandria database", "space_group": "R-3m", "cell": {"a": 8.128, "c": 19.513}, "sites": [["Li", "3a", 0, 0, 0], ["Li", "9e", 0.5, 0, 0], ["Er", "3b", 0, 0, 0.5], ["Y", "9d", 0.5, 0, 0.5], ["Se", "6c", 0, 0, 0.2513], ["Se", "18h", 0.1656, 0.8344, 0.5842]]}}, "notes_on_the_results": {"notes": ["Through its 6 Se, Li1 shares edges with 6 Li and 6 Y, and corners with 6 Er. Through its 6 Se, Li2 shares edges with 6 Li, 2 Er and 4 Y, and corners with 6 Y. Through its 6 Se, Er shares edges with 6 Li and 6 Y, and corners with 6 Li. Through its 6 Se, Y shares edges with 6 Li, 2 Er and 4 Y, and corners with 6 Li.", "No moments survive from a start with parallel spins.", "Whether the band gap is direct is left open, since the calculated cell is nearly 4 copies of a smaller one, whose bands it folds together."]}, "run_times": {"relaxation_and_ground_state": ["The learned potential PET-OMat, first guess at the structure, which DFT may not use (16 atoms): 14 s on 4 vCPUs (AMD EPYC).", "Our DFT code, r²SCAN single point, 2 runs (16 atoms): 18 s (3×3×3 k-mesh, spin-polarised) and 24 s (5×5×5 k-mesh) on 4 vCPUs (Intel Xeon).", "Our DFT code, r²SCAN relaxation (16 atoms, 3×3×3 k-mesh, 6 steps): 16 s on 4 vCPUs (Intel Xeon).", "Our DFT code, r²SCAN single point with band energies (16 atoms, 3×3×3 k-mesh, bands at 42 k-points): 10 s on 16 vCPUs (Intel Xeon).", "Our DFT code, r²SCAN single point with band energies, 3 runs (16 atoms, 3×3×3 k-mesh): from 10 s (bands at 3 k-points) to 21 s (bands at 15 k-points) on 4 vCPUs (Intel Xeon), summing to 52 s.", "Together these used 11 vCPU-minutes."]}}